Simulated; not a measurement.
{"material": "Fd-3m YNi₂(110) on P-6m2 LiPd(10-10)", "family": "joints between two conductors", "design": {"substrate": "LiPd", "film": "YNi2", "fit": 1}, "method": "One abrupt interface between two stoichiometric slabs in vacuum, at 0 K, with the film strained to the substrate. Indices are on the axes of each space group's standard setting. Each crystal was relaxed beforehand in r²SCAN+rVV10 in VASP. The learned potential PET-MAD ranked its faces and endings, and with D3 chose the arrangement, and but for magnetic metals and some other magnets set the film's thinning and inner displacements and each slab's far face, which DFT holds as they are. r²SCAN+rVV10 in our DFT code (PAW, 480 eV, dipole correction) relaxed up to 6 Å on each side of the interface, and the same atoms of each slab alone, for up to three pairs of endings. The values are those of the pair with the highest work of separation less the cost of its two cuts, which is the potential's less what the bare slabs gain in DFT.", "check_against_measurements": {"summary": "The works were compared with published values for 30 pairs. The 6 pairs of solid elements, whose values rest on estimated surface energies, were 0.27 J/m² off (root mean square), but the 24 of a metal on a carbide, nitride or boride, mostly measured as liquid drops and then raised by 28% (the median by which the solid metals' calculated surface energies exceed their liquids' measured surface tensions), were 1.3 J/m² too high on average, and their differences hardly beat predicting none (1.15 against 1.26 J/m²). The work functions of 41 faces, nearly all of elements, were 0.31 eV off, and 0.11 eV too low on average. Works between other compounds, and the distance, are unchecked. About a fifth of the library was added after this comparison: most of its magnets, ordered alloys and semimetals, every crystal of over 24 atoms, and those with Pr, Nd or a noble gas.", "properties": {"work of separation": {"bar": "missed, with an error in a change of 1.18 J/m², against a bar of 0.45 and 1.44 for predicting no change", "least_change_taken_as_resolved": "1.45 J/m²"}, "contact potential": {"bar": "missed, with an error in a change of 0.41 eV, against a bar of 0.30 and 0.82 for predicting no change", "least_change_taken_as_resolved": "0.45 eV"}}}, "warnings": ["Nothing tests how far the two crystals would react in time, or whether this interface could be grown. Other faces, endings or oxygen contents can give very different values."], "substrate": {"formula": "LiPd", "space_group": "P-6m2", "lattice_lengths_A": [2.76, 2.76, 4.127], "face": "(10-10)", "cells_in_the_ending": 1, "outer_planes_before_relaxing": "Pd, Li at 0.8 Å, Pd at 2.4 Å", "on_the_relaxed_bare_face": "each element's outermost atom lies at a depth of 0.0 Å for Pd and 0.4 Å for Li", "bare_work_function_eV": 4.55}, "film": {"formula": "YNi2", "space_group": "Fd-3m", "lattice_lengths_A": [7.101, 7.101, 7.101], "face": "(110)", "cells_in_the_ending": 1, "outer_planes_before_relaxing": "Ni₂, Y₂Ni₂ at 1.3 Å, Ni₂ at 2.5 Å", "on_the_relaxed_bare_face": "each element's outermost atom lies at a depth of 0.0 Å for Ni and 0.8 Å for Y", "note": "The lattice lengths are the unstrained crystal's, and the bare levels the strained film's.", "bare_work_function_eV": 4.12}, "fit": "1 cell of YNi₂(110) on 3 of LiPd(10-10), with [1-10] along [1-21-3], in 34.2 Å² and 60 atoms; the film is strained by +0.7% and −4.8% in the plane and +2.2% along its normal", "values": {"work_of_separation_J_per_m2": 3.46, "shortest_distance_across_A": 2.41, "contact_potential_eV": -0.44}, "standard_errors": {}, "definitions": {"work_of_separation_J_per_m2": "The energy to part the interface into two relaxed slabs, with the film still strained.", "shortest_distance_across_A": "The shortest distance between an atom of the substrate and one of the film.", "contact_potential_eV": "The film's work function less the substrate's, on the bare faces that join."}, "search": ["the learned potential PET-MAD, with D3's dispersion, relaxed 30 placings of 3 pairs of endings, and has a work of separation of 3.75 J/m² for this one", "LiPd ends, before relaxing and in one cell of its face, in Pd, Li at 0.8 Å, Pd at 2.4 Å", "YNi₂ ends, before relaxing and in one cell of its face, in Ni₂, Y₂Ni₂ at 1.3 Å, Ni₂ at 2.5 Å"], "other_endings": ["in the same DFT with YNi₂ ending in Ni, Y₂Ni₂ at 1.3 Å, Ni₂ at 2.5 Å (the cut goes through a plane of Ni₂, and leaves it partly filled, with Ni), which ranks 0.20 J/m² behind: contact potential −0.78 eV and work of separation 3.22 J/m², with a bare work function of 3.78 eV for YNi₂ and Ni–Pd nearest across (its joined cell's furthest atom, of Pd, moved 1.39 Å; less sure, for a rearranged joined cell)", "in the same DFT with YNi₂ ending in Y₂Ni₂, Ni₂ at 1.3 Å, Y₂Ni₂ at 2.5 Å, which ranks 0.28 J/m² behind: contact potential −1.37 eV and work of separation 3.20 J/m², with a bare work function of 3.19 eV for YNi₂ and Ni–Pd nearest across (its joined cell's furthest atom, of Pd, moved 0.43 Å)"], "bonding": "shortest distance across 2.41 Å (Ni–Li, the film's atom first); contacts within 1.17 times their covalent radii and 0.7 Å of both atoms' shortest: Ni–Li 11.7 per nm² at 2.41–2.85 Å, Ni–Pd 35.1 per nm² at 2.65–3.00 Å, Y–Pd 11.7 per nm² at 2.75–2.88 Å, Y–Li 5.9 per nm² at 3.32 Å", "structure": {"cell_A": [[2.76, 4.127, 0.0], [-5.52, 4.127, 0.0], [0.0, 0.0, 38.4]], "symbols": "Li Pd Li Pd Li Pd Li Pd Li Pd Li Pd Li Pd Li Pd Li Pd Li Pd Li Pd Li Pd Li Pd Li Pd Li Pd Y Y Ni Ni Ni Ni Y Y Ni Ni Ni Ni Y Y Ni Ni Ni Ni Y Y Ni Ni Ni Ni Y Y Ni Ni Ni Ni", "substrate_atoms": 30, "positions_from_the_learned_potential_A": [[-0.01, 4.12, 7.56], [-1.39, 6.19, 8.52], [-1.38, 4.13, 10.04], [-0.0, 6.19, 10.88], [-0.0, 4.13, 12.45], [-1.38, 6.2, 13.25], [-1.36, 4.13, 14.82], [-2.75, 2.07, 15.61], [-2.88, 4.08, 17.01], [-1.29, 5.77, 18.14], [-2.77, 4.12, 7.56], [1.37, 2.06, 8.52], [-4.14, 4.13, 10.04], [-2.76, 6.19, 10.88], [-2.76, 4.13, 12.45], [1.38, 2.06, 13.27], [-4.16, 4.16, 14.8], [-2.72, 6.22, 15.65], [-5.48, 4.12, 17.49], [-4.12, 6.19, 17.96], [2.75, 4.12, 7.56], [-1.39, 2.06, 8.52], [1.38, 4.13, 10.04], [-0.0, 2.06, 10.88], [2.76, 4.13, 12.45], [-1.38, 2.06, 13.25], [1.43, 4.1, 14.79], [-0.02, 2.04, 15.66], [0.2, 4.19, 17.01], [-1.41, 2.48, 18.14], [-2.52, 6.6, 30.83], [-0.17, 1.65, 30.84], [-1.35, 4.11, 30.45], [-2.73, 2.05, 30.37], [-3.5, 4.18, 29.48], [0.81, 4.06, 29.48], [-1.3, 2.58, 28.09], [-1.39, 5.66, 28.09], [-5.49, 4.12, 28.2], [-4.11, 6.18, 28.22], [0.74, 4.11, 26.86], [-3.43, 4.13, 26.86], [-2.7, 6.71, 25.59], [0.01, 1.53, 25.59], [-1.35, 4.12, 25.59], [-2.73, 2.05, 25.59], [-3.41, 4.12, 24.33], [0.72, 4.12, 24.34], [-1.31, 2.58, 23.03], [-1.38, 5.67, 23.02], [-5.49, 4.12, 23.06], [-4.11, 6.19, 23.05], [0.74, 4.11, 21.82], [-3.44, 4.14, 21.82], [-2.65, 6.67, 20.36], [-0.05, 1.58, 20.36], [-1.35, 4.12, 20.57], [-2.73, 2.06, 20.55], [-3.35, 4.07, 19.36], [0.64, 4.18, 19.36]], "relaxed_positions_A": [[-0.01, 4.12, 7.56], [-1.39, 6.19, 8.52], [-1.38, 4.13, 10.04], [-0.0, 6.19, 10.88], [0.0, 4.13, 12.45], [-1.38, 6.2, 13.26], [-1.37, 4.13, 14.83], [-2.75, 2.06, 15.62], [-2.84, 4.07, 17.06], [-1.31, 5.86, 18.17], [-2.77, 4.12, 7.56], [1.37, 2.06, 8.52], [-4.14, 4.13, 10.04], [-2.76, 6.19, 10.88], [-2.76, 4.13, 12.45], [1.38, 2.06, 13.27], [-4.16, 4.15, 14.83], [-2.73, 6.21, 15.66], [-5.49, 4.12, 17.51], [-4.12, 6.19, 17.98], [2.75, 4.12, 7.56], [-1.39, 2.06, 8.52], [1.38, 4.13, 10.04], [-0.0, 2.06, 10.88], [2.76, 4.13, 12.45], [-1.37, 2.06, 13.26], [1.42, 4.11, 14.82], [-0.02, 2.05, 15.66], [0.15, 4.18, 17.06], [-1.4, 2.39, 18.17], [-2.53, 6.6, 30.91], [-0.18, 1.66, 30.91], [-1.36, 4.12, 30.53], [-2.74, 2.06, 30.44], [-3.51, 4.19, 29.55], [0.8, 4.06, 29.55], [-1.31, 2.58, 28.16], [-1.4, 5.67, 28.16], [-5.5, 4.12, 28.27], [-4.12, 6.19, 28.29], [0.73, 4.11, 26.93], [-3.44, 4.14, 26.93], [-2.71, 6.72, 25.66], [0.0, 1.54, 25.66], [-1.35, 4.13, 25.66], [-2.73, 2.06, 25.66], [-3.43, 4.13, 24.39], [0.73, 4.12, 24.38], [-1.32, 2.58, 23.09], [-1.39, 5.67, 23.09], [-5.49, 4.12, 23.1], [-4.11, 6.19, 23.1], [0.72, 4.12, 21.86], [-3.43, 4.13, 21.86], [-2.66, 6.67, 20.42], [-0.05, 1.58, 20.42], [-1.35, 4.12, 20.58], [-2.74, 2.06, 20.56], [-3.38, 4.09, 19.41], [0.67, 4.16, 19.41]], "largest_force_eV_per_A": 0.013}, "run_times": ["structure search with the learned potential PET-MAD and D3 (60 atoms): 150 s on 16 vCPUs (AMD EPYC).", "r²SCAN+rVV10 relaxation of a slab in our DFT code, 7 runs (30 to 60 atoms): 33 to 133 s each on 16 vCPUs (AMD EPYC, Intel Xeon).", "r²SCAN+rVV10 single point of a slab in our DFT code, 7 runs (30 to 60 atoms): 27 to 196 s each on 16 vCPUs (AMD EPYC, Intel Xeon)."]}